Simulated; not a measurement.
{"formula": "LaCoAl4", "space_group": "Pmma", "property": "surface energy and work function", "of": {"face": "(1 0 0)", "termination": "half a plane of Al, with Al at 0.55 Å and LaCoAl at 1.92 Å beneath it as cut"}, "method": {"name": "r²SCAN on a slab", "program": "dft", "known_error": "In our r²SCAN tests, work functions were 0.2 eV too low on average and up to 0.7 (37 faces of 16 crystals), and five elements' mean surface energies within 21% of measurement; compounds' are untested."}, "notes": ["The slab has no spin, so any moment that Co would take up at the face is left out.", "The surface stress is rough: in our test on one face of a metal, it went from 0.8 to 1.9 N/m with the mesh and the thickness.", "The cut leaves half of one plane on each side, and a face that ends in a whole plane can have very different values.", "The cut breaks 24.7 Al–Al (2.80 to 3.20 Å), 17.7 La–Al (3.27 to 3.34 Å) and 3.5 Co–Al (2.29 Å) bonds per nm², for the two new faces together.", "The slab is bare and stoichiometric. A learned potential (PET-OMat) chose its cut and starting positions, from which r²SCAN relaxed it. A reconstruction may have been missed, and no other thickness was tried."], "structure": {"cell": {"a": 7.663, "b": 4.037, "c": 7.017}, "sites": [["La", "2e", 0.25, 0, 0.3899], ["Co", "2e", 0.25, 0, 0.8208], ["Al", "2a", 0, 0, 0], ["Al", "2f", 0.25, 0.5, 0.0449], ["Al", "4j", 0.072, 0.5, 0.7142]], "relaxed_in": "r²SCAN", "starting_structure": "a measured one from the Crystallography Open Database", "slab": {"atoms": 48, "thickness_A": 15.3, "surface_cell": {"a": 4.04, "b": 14.03, "gamma": 90.0}}}, "values": {"surface_energy_J_per_m2": 1.71, "work_function_eV": 4.19, "tensile_surface_stress_averaged_over_directions_N_per_m": 0.2, "outer_atoms_move_out_from_slab_middle_A": {"Al": -0.12}}, "ground_state": {"method": "r²SCAN", "program": "dft", "energy_above_hull_meV_per_atom": 0, "magnetic_order": "none"}, "notes_on_the_results": {"notes": ["Another cut of this face gives 1.72 J/m², as the mean of its two sides.", "Another cut of this face gives 1.64 J/m², as the mean of its two sides."]}, "run_times": {"this_property": ["The learned potential PET-OMat, first guess at the structure, which DFT may not use (12 atoms): 9 s on 4 vCPUs (AMD EPYC).", "The learned potential PET-OMat, screening and relaxations of candidate slabs, 3 runs (at most 112 atoms): from 38 s (1 face) to 3.9 min (13 faces) on 16 vCPUs (AMD EPYC), summing to 5.3 min.", "r²SCAN relaxation in a fixed cell, 6 runs (cell with vacuum): from 19 s (24 atoms, 45 k-points, 5 steps) to 2.1 min (48 atoms, 30 k-points, 8 steps) on 16 vCPUs (AMD EPYC), summing to 5.8 min.", "r²SCAN single point, 12 runs: from 15 s (12 atoms, 1,120 k-points) to 72 s (48 atoms, 56 k-points, cell with vacuum) on 16 vCPUs, summing to 7.6 min.", "Together these used 5.0 vCPU-hours.", "These runs were for 6 cuts of its faces together."]}}